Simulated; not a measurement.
{"formula": "Mn4Co8GeSi3", "space_group": "R-3m", "property": "electric field gradients and quadrupole couplings", "method": {"name": "r²SCAN", "program": "dft", "known_error": "In our tests on 74 crystals, none a known magnet or with a U, 83 quadrupole couplings lay typically 10% from the measured ones, but small ones can be far off, and in four salts with nearly degenerate d orbitals Fe's Mössbauer splittings were mostly 1.6 to 3 times too large."}, "notes": ["The gradients are for atoms at rest. Vzz is the tensor's principal value of largest size. A coupling is the size of eQVzz/h, for the isotope's tabulated quadrupole moment Q (Stone, IAEA, INDC(NDS)-0833, 2021). A site's number counts its element's sites in the structure's order.", "The gradients are those of the magnetic state, whose order, uneven filling of the orbitals or slight distortion can give a site a gradient or an asymmetry that the structure's symmetry forbids. Where it makes a site's atoms differ, the largest is given. An NQR line leaves out the hyperfine field of that order, which would split it.", "The remaining notes are on the crystal's structure and ground state.", "r²SCAN puts the magnetic metals Cr, Fe and Co too low in energy beside many of their compounds, so one that has been made can seem unstable, most of all where that element is among its competing phases.", "r²SCAN can give a metal moments that are too large, or that the real one lacks, and can choose the wrong order."], "values": {"sites": {"Mn1": {"Vzz_1e21_V_per_m2": -0.15, "asymmetry": 0.0, "isotope": "55Mn", "quadrupole_coupling_size_MHz": 1.16, "highest_NQR_line_MHz": 0.349}, "Mn2": {"Vzz_1e21_V_per_m2": 0.22, "asymmetry": 0.0, "isotope": "55Mn", "quadrupole_coupling_size_MHz": 1.74, "highest_NQR_line_MHz": 0.522}, "Co1": {"Vzz_1e21_V_per_m2": 0.35, "asymmetry": 0.0, "Vzz_axis": "along c (along its bonds to Ge and Mn)", "isotope": "59Co", "quadrupole_coupling_size_MHz": 3.54, "highest_NQR_line_MHz": 0.758}, "Co2": {"Vzz_1e21_V_per_m2": -0.03}, "Co3": {"Vzz_1e21_V_per_m2": -0.03}, "Co4": {"Vzz_1e21_V_per_m2": -0.17, "asymmetry": 0.0, "Vzz_axis": "along c (along its bonds to Mn and Si)", "isotope": "59Co", "quadrupole_coupling_size_MHz": 1.69, "highest_NQR_line_MHz": 0.363}, "Ge": {"Vzz_1e21_V_per_m2": 0.98, "asymmetry": 0.0, "isotope": "73Ge", "quadrupole_coupling_size_MHz": 4.67, "highest_NQR_line_MHz": 0.778}, "Si1": {"Vzz_1e21_V_per_m2": -0.21, "asymmetry": 0.0}, "Si2": {"Vzz_1e21_V_per_m2": -0.1, "asymmetry": 0.0}}}, "structure": {"cell": {"a": 3.966, "c": 38.876}, "sites": [["Mn", "6c", 0, 0, 0.1254], ["Mn", "6c", 0, 0, 0.3757], ["Co", "6c", 0, 0, 0.0638], ["Co", "6c", 0, 0, 0.1874], ["Co", "6c", 0, 0, 0.3116], ["Co", "6c", 0, 0, 0.438], ["Ge", "3a", 0, 0, 0], ["Si", "3b", 0, 0, 0.5], ["Si", "6c", 0, 0, 0.2495]], "relaxed_in": "r²SCAN", "starting_structure": "a guess, made by putting other elements into another crystal's structure, and relaxing or resizing it with learned potentials"}, "ground_state": {"method": "r²SCAN", "program": "dft", "energy_above_hull_meV_per_atom": 1, "magnetic_order": "ferromagnetic"}, "notes_on_the_results": {"notes": ["By Löwdin's projections, Co1's d orbitals hold 7.98 electrons, and dxy + dx²−y² − (dxz + dyz)/2 − dz² is 0.00, with z along the axis of Vzz; Co2's d orbitals hold 7.98 electrons, and dxy + dx²−y² − (dxz + dyz)/2 − dz² is 0.00, with z along the axis of Vzz; Co4's d orbitals hold 7.98 electrons, and dxy + dx²−y² − (dxz + dyz)/2 − dz² is 0.00, with z along the axis of Vzz. These counts move charge from anions to cations, so they compare only between sites with like neighbours, and to about 0.03 electron. A positive imbalance makes Vzz more positive, but uneven p orbitals, which aren't counted, often outweigh it.", "At Mn1, Mn2, Ge, Si1 and Si2, a coarser mesh of k-points may change the gradient by up to a quarter, or by 0.04 × 10²¹ V/m² where it is small.", "At Co2 the asymmetry comes out as 0.00, with Vzz along c (along its bonds to Mn and Si), and 59Co's coupling and highest NQR line as 0.351 and 0.075 MHz. Only Vzz is given as a value, and it shows only that the gradient is near zero, since in a metal so small a one may be mostly the k-mesh's noise.", "At Co3 the asymmetry comes out as 0.00, with Vzz along c (along its bonds to Mn and Si), and 59Co's coupling and highest NQR line as 0.324 and 0.069 MHz. Only Vzz is given as a value, and it shows only that the gradient is near zero, since in a metal so small a one may be mostly the k-mesh's noise."]}, "run_times": {"this_property": ["r²SCAN single point with electric field gradients, 2 runs (16 atoms, spin-polarised): 34 s (675 k-points) and 46 s (1,024 k-points) on 16 vCPUs (AMD EPYC).", "r²SCAN single point (16 atoms, 1,352 k-points, spin-polarised): 99 s on 16 vCPUs (AMD EPYC).", "Together these used 48 vCPU-minutes."]}}